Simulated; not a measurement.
{"formula": "LaAuZnAl2", "space_group": "I-4m2", "property": "orbital make-up of the electronic states", "method": {"name": "r²SCAN, with Löwdin's projections of the states", "program": "our DFT code", "known_error": "In our tests on 61 crystals, our DFT code and VASP agreed within 0.05 eV on a centre and 1 point on a share nine times in ten, but another choice of orbitals often changes a share by 10 to 60% of itself, and typically moves a centre by 0.1 eV, or by 0.3 for an early metal's d and 0.7 for a metal's p."}, "notes": ["Our DFT code projects the states on free atoms' orbitals, made orthogonal by Löwdin's method, and our own script averages over energy, so counts and shares are approximate.", "A shell's centre is the mean energy of the middle 80% of its filled states, over all its element's atoms, and its marks are the means around their 10% and 90% points. Its count includes its share of the bonds, so a formally empty shell has one too.", "In our tests against measurement (in arXiv:1505.05245 and arXiv:2007.11150), r²SCAN put the d states of Zn and Cd 1.6 to 3.2 eV too high.", "Energies are from the Fermi level, and states are counted down to −12 eV, or −17 for La 5d, Zn 3d and Al 3p. A shell may have gaps between its marks, so its centre is a mean and needn't be a level. Weight in a distant band can pull a mark far out, and the centre too.", "Densities of states are of both spins, and are converged to about 5%, except beside narrow peaks and in dips. Those at the Fermi level are averaged over about 0.1 eV, so beside a steep edge they take in its tail.", "The rest of the states lies in shells that aren't named, such as most elements' outer s, or in no orbital, as between the atoms. Most metals' empty p shells aren't projected on, so their neighbours' counts and shares take in part of that weight.", "The d shell of La is wide enough to take in part of the neighbours' states, so its weight in the filled states and at the Fermi level can be too high.", "The f shell of La is empty in the free atom, so its count is mixed in from other states, and its weight in the filled states and at the Fermi level depends much on the projection.", "These states are calculated without spin–orbit coupling, which would split Au 5d."], "structure": {"cell": {"a": 4.414, "c": 10.557}, "sites": [["La", "2a", 0, 0, 0], ["Au", "2c", 0, 0.5, 0.25], ["Zn", "2d", 0, 0.5, 0.75], ["Al", "4e", 0, 0, 0.3767]], "relaxed_in": "r²SCAN", "starting_structure": "a calculated one from the Alexandria database"}, "values": {"filled_shells": {"La 5d": {"electrons_per_atom": 2.3, "centre_eV": -2.02, "lower_mark_eV": -6.3, "upper_mark_eV": -0.3}, "La 4f": {"electrons_per_atom": 0.1, "centre_eV": -1.66, "lower_mark_eV": -5.3, "upper_mark_eV": -0.2}, "Au 5d": {"electrons_per_atom": 9.6, "centre_eV": -5.24, "lower_mark_eV": -6.2, "upper_mark_eV": -3.8}, "Zn 3d": {"electrons_per_atom": 9.9, "centre_eV": -7.51, "lower_mark_eV": -7.8, "upper_mark_eV": -7.1}, "Al 3p": {"electrons_per_atom": 2.6, "centre_eV": -2.64, "lower_mark_eV": -6.6, "upper_mark_eV": -0.5}}, "states_at_the_fermi_level_per_eV_per_atom": 0.36, "mean_states_per_eV_per_atom_in_ranges_from_the_fermi_level": {"−1.5 to 0 eV": 0.57, "−0.3 to 0 eV": 0.42, "0 to 0.3 eV": 0.35, "0 to 1.5 eV": 0.29}, "shares_at_the_fermi_level_percent": {"La 5d": 38, "Al 3p": 36, "Au 5d": 5, "La 4f": 4, "Zn 3d": 1, "the rest": 16}, "states_at_the_fermi_level_per_eV_per_atom_of_its_element": {"La 5d": 0.68, "La 4f": 0.076, "Au 5d": 0.081, "Zn 3d": 0.011, "Al 3p": 0.32}}, "ground_state": {"method": "r²SCAN", "program": "our DFT code", "energy_above_hull_meV_per_atom": 64, "magnetic_order": "none"}, "notes_on_the_results": {"notes": ["Within 1.5 eV of the Fermi level the density of states, per eV and atom and averaged over about 0.1 eV, is highest (0.74) at −0.75 eV. It stays above half of that from −2.03 to −0.03 eV, which reaches beyond those 1.5 eV. Within 1.5 eV of the Fermi level it is lowest (0.20) at +1.35 eV."]}, "run_times": {"this_property": ["Our DFT code, r²SCAN single point with density of states (5 atoms, 9×9×9 k-mesh, 16×16×16 k-mesh for the density of states): 43 s on 4 vCPUs (AMD EPYC)."]}}